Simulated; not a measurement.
{"material": "LaRh₃ on SiGe(001)", "family": "metallic compounds on silicon and germanium", "design": {"semiconductor": "SiGe", "face": "(001)", "contact": "LaRh3"}, "name": "LaRh₃ on SiGe(001)", "semiconductor": "SiGe", "semiconductor_face": "(001)", "contact": "LaRh3", "contact_structure": "relaxed from COD 1539391", "contact_space_group": "R-3m", "spin": "none, so any magnetic order is left out", "terminating_element": null, "segregated_element": null, "method": "Periodic cells of alternating semiconductor and contact, each with two interfaces and its own orientation of the contact, which takes the strain. The learned potential PET-MAD chose each cell's endings and arrangement. Our DFT code then relaxed all but the semiconductor's middle in r²SCAN (PAW, 480 eV). A barrier joins r²SCAN's Fermi level to the bulk's HSE06 band edges through the electrostatic potential in that middle, with spin–orbit coupling in the valence edge. It and the interface energy are means of the cell's two interfaces. The interface energy is against the bulk semiconductor and the strained contact, whose strain energy is the learned potential's, at the chemical potentials given, which are in the middle of any range that is left free, and against the pure element for any added atoms. That with no reservoir has each cell at the potentials that favour it least, of those that the two crystals allow. A relaxation has settled once its forces are under 0.12 eV/Å and the next step promises under 0.03 eV, or once they are under 0.35 eV/Å and two steps have gained under 0.03 eV.", "check_against_measurements": {"summary": "This method failed its comparison with measurements on such contacts. Against published barriers of 12 compound contacts on Si and Ge, half of them sputtered nitrides and most with one reading, it was 0.30 eV off (root mean square). The difference between two contacts was 0.36 eV off, which is worse than the 0.26 eV of predicting none, and had the right sign in only 7 of 18 pairs that differ by 0.2 eV or more. Three of the nitrides, including the worst miss, had an amorphous layer at the interface, which the calculation lacks, but it fails without them too. SiGe and interface energies are unchecked. So these values are this method's, and aren't known to be a real contact's.", "properties": {}}, "notes": ["every interface is clean and at 0 K; the search lets the outer 3 to 4 Å of each crystal mix, which for a reactive metal can take up most or all of the contact, as that may be only 11 Å thick", "the search is short and can miss the lowest arrangement, and the barriers have no image lowering or band bending", "the k-mesh is shifted to leave out the zone's centre, so states at a band's very edge aren't sampled; a negative barrier means that the Fermi level lies in the band, and its size is rough", "VASP supplied the band edges' small steps from the k-mesh to the true extrema, and the spin–orbit shift", "SiGe is an ordered crystal, which stands for the alloy with equal parts"], "caution": "Some of these results are doubtful; see the notes after them.", "electron_barrier_eV": 0.7, "hole_barrier_eV": 0.33, "hse06_band_gap_eV": 1.03, "interface_energy_J_per_m2": -0.89, "interface_energy_with_no_reservoir_J_per_m2": -0.66, "values_are": "means over the cells", "cells_without_a_result": 0, "barrier_standard_error_eV": 0.14, "barrier_standard_error_is": "from the 0.14 eV by which such a contact's cells usually scatter", "chemical_potentials_against_the_elements_eV": {"Si": 0.01, "Ge": 0.01, "La": -1.12, "Rh": -0.36}, "cells": [{"contact_face": "(0001)", "contact_strains_percent": [4.3, 0.3], "area_angstrom2": 76.9, "formula": "Ge42La17Rh45Si45", "electron_barrier_eV": 0.7, "hole_barrier_eV": 0.33, "interface_energy_J_per_m2": -0.89, "depth_of_the_deepest_atom_whose_bonding_differs_from_the_bulks_angstrom": 5.6, "k_mesh": [6, 2, 1], "largest_force_eV_per_angstrom": 0.084, "relaxation_settled": true, "thickest_mixed_layer_angstrom": 5.1, "contact_atoms": 62, "contact_atoms_over_3.6_angstrom_from_the_semiconductors": 17, "structure_from_the_learned_potential": {"lattice_angstrom": [[3.921, 3.921, 0.0], [-11.762, 7.841, 0.0], [5.0, -3.774, 37.774]], "species": ["La", "La", "La", "Si", "La", "Rh", "Rh", "Rh", "La", "Rh", "La", "Si", "Rh", "Ge", "Si", "Si", "Ge", "Rh", "Rh", "Rh", "Rh", "Rh", "Rh", "Si", "Rh", "Ge", "La", "Ge", "Si", "Si", "Si", "Si", "Si", "Ge", "Ge", "Ge", "Ge", "Ge", "Si", "Si", "Si", "Si", "Si", "Ge", "Ge", "Ge", "Ge", "Ge", "Si", "Si", "Si", "Si", "Si", "Ge", "Ge", "Ge", "Ge", "Ge", "Si", "Si", "Si", "Si", "Si", "Ge", "Ge", "Ge", "Ge", "Ge", "Si", "Si", "Si", "Si", "Si", "Ge", "Ge", "Ge", "Ge", "Ge", "Si", "Si", "Si", "Si", "Si", "Ge", "Ge", "Ge", "Ge", "Ge", "Si", "Si", "Si", "Si", "Si", "Ge", "Ge", "Ge", "Rh", "Ge", "Ge", "Rh", "Rh", "La", "Si", "Si", "Rh", "Si", "Si", "Rh", "Rh", "Si", "La", "Rh", "La", "La", "Rh", "Rh", "Ge", "Ge", "Ge", "Rh", "Rh", "Rh", "Rh", "Rh", "Rh", "Rh", "Rh", "Rh", "La", "La", "La", "Rh", "Rh", "Rh", "La", "La", "La", "Rh", "Rh", "Rh", "Rh", "Rh", "Rh", "Rh", "Rh", "Rh", "Rh", "Rh", "Rh"], "cartesian_positions_angstrom": [[-4.194, 10.132, -18.232], [-1.166, 7.198, -17.869], [0.367, 1.939, -17.755], [-1.425, 3.668, -14.828], [-6.108, 8.743, -14.65], [-9.057, 7.845, -13.604], [-8.077, 10.693, -13.821], [-1.351, 1.403, -14.527], [-0.504, 6.629, -14.317], [-3.786, 6.162, -13.611], [-6.731, 5.418, -13.181], [-10.851, 8.703, -14.731], [0.881, 3.202, -14.78], [-2.34, 4.43, -12.5], [1.835, 3.892, -12.808], [-4.627, 7.375, -11.834], [-8.348, 7.588, -11.308], [-6.394, 10.046, -11.585], [-9.366, 9.813, -11.467], [-2.005, 1.956, -11.588], [-2.241, 6.433, -11.187], [-4.791, 5.144, -10.938], [-3.92, 9.147, -10.452], [-3.957, 3.004, -11.051], [-6.246, 7.624, -10.121], [0.396, 0.492, -11.83], [0.061, 3.482, -10.328], [-3.822, 6.864, -9.353], [-6.668, 9.854, -9.235], [-6.056, 5.564, -9.001], [-9.114, 9.803, -9.127], [-2.521, 2.032, -9.147], [-1.343, 6.031, -8.969], [-6.042, 7.914, -7.603], [-9.826, 7.824, -7.789], [1.978, 3.941, -7.732], [-1.906, 3.953, -7.705], [-5.769, 3.879, -7.393], [0.015, 0.052, -6.311], [-3.984, 7.828, -6.274], [-7.97, 7.81, -6.246], [0.043, 3.879, -6.281], [-3.776, 3.955, -6.182], [0.0, 1.96, -4.852], [-7.841, 5.881, -4.852], [-7.841, 9.802, -4.852], [0.0, 5.881, -4.852], [-3.921, 5.881, -4.852], [-5.881, 9.802, -3.465], [-1.96, 5.881, -3.465], [-5.881, 5.881, -3.465], [1.96, 1.96, -3.465], [-1.96, 1.96, -3.465], [-9.802, 7.841, -2.079], [-5.881, 3.921, -2.079], [-5.881, 7.841, -2.079], [1.96, 3.921, -2.079], [-1.96, 3.921, -2.079], [-3.921, 7.841, -0.693], [0.0, 3.921, -0.693], [-3.921, 3.921, -0.693], [-7.841, 7.841, -0.693], [0.0, 0.0, -0.693], [-7.841, 5.881, 0.693], [0.0, 5.881, 0.693], [-3.921, 5.881, 0.693], [-7.841, 9.802, 0.693], [0.0, 1.96, 0.693], [-1.96, 5.881, 2.079], [1.96, 1.96, 2.079], [-1.96, 1.96, 2.079], [-5.881, 5.881, 2.079], [-5.881, 9.802, 2.079], [-5.881, 3.921, 3.465], [1.96, 3.921, 3.465], [-1.96, 3.921, 3.465], [-5.881, 7.841, 3.465], [-9.802, 7.841, 3.465], [0.0, 3.921, 4.852], [-7.841, 7.841, 4.852], [0.0, 0.0, 4.852], [-3.921, 3.921, 4.852], [-3.921, 7.841, 4.852], [-0.022, 5.876, 6.334], [-7.884, 9.813, 6.26], [0.001, 1.988, 6.205], [-3.89, 5.859, 6.237], [-7.86, 5.881, 6.191], [-5.909, 5.909, 7.554], [-5.87, 9.888, 7.606], [-9.872, 9.755, 7.67], [-1.854, 2.596, 7.613], [-2.019, 5.182, 7.645], [-5.929, 7.907, 8.843], [-9.931, 7.773, 9.144], [-0.517, 4.178, 9.502], [-7.794, 6.277, 9.336], [2.042, 3.685, 9.306], [-5.68, 4.317, 9.322], [-0.68, 1.799, 9.616], [-2.294, 5.902, 9.984], [-3.209, 2.823, 10.528], [-3.995, 7.926, 10.242], [-7.82, 8.625, 10.509], [-7.815, 11.066, 10.81], [-4.402, 5.621, 11.041], [-10.241, 9.006, 11.389], [-6.006, 7.308, 11.416], [0.884, 3.419, 11.525], [-1.249, 4.628, 11.968], [-5.271, 10.106, 12.392], [-8.192, 8.873, 12.871], [-2.419, 7.478, 12.911], [-1.086, 1.468, 13.055], [0.064, 5.295, 13.705], [-4.628, 5.678, 13.349], [-3.197, 3.723, 13.804], [1.729, 2.555, 13.704], [-6.309, 7.413, 13.822], [-3.948, 7.894, 14.973], [-2.618, 2.702, 16.026], [-9.056, 9.201, 15.536], [-1.232, 7.326, 15.684], [0.012, 2.153, 15.494], [-6.329, 8.849, 15.787], [-3.019, 5.427, 15.52], [1.866, 4.137, 15.514], [-8.203, 6.75, 15.096], [-7.181, 11.249, 16.358], [-0.707, 4.54, 17.04], [-5.551, 6.258, 16.78], [-1.779, 4.797, 20.03], [1.688, 2.525, 17.667], [-3.988, 9.18, 17.219], [0.409, 2.848, 19.8], [-4.46, 12.063, 18.24], [-2.742, 6.932, 18.595], [0.06, 8.262, 17.873], [-1.151, 1.184, 17.837], [-5.842, 9.071, 18.813], [-3.919, 5.494, 21.719], [1.552, 4.046, 22.076], [-9.164, 6.737, 20.94], [-1.8, 7.23, 21.375], [-0.454, 1.905, 22.137], [-7.134, 8.752, 21.047], [-2.902, 2.942, 22.101], [-9.633, 9.226, 21.864], [-4.433, 8.062, 20.882]]}, "structure_relaxed_in_r2scan": {"lattice_angstrom": [[3.921, 3.921, 0.0], [-11.762, 7.841, 0.0], [5.299, -4.082, 38.311]], "species": ["La", "La", "La", "Si", "La", "Rh", "Rh", "Rh", "La", "Rh", "La", "Si", "Rh", "Ge", "Si", "Si", "Ge", "Rh", "Rh", "Rh", "Rh", "Rh", "Rh", "Si", "Rh", "Ge", "La", "Ge", "Si", "Si", "Si", "Si", "Si", "Ge", "Ge", "Ge", "Ge", "Ge", "Si", "Si", "Si", "Si", "Si", "Ge", "Ge", "Ge", "Ge", "Ge", "Si", "Si", "Si", "Si", "Si", "Ge", "Ge", "Ge", "Ge", "Ge", "Si", "Si", "Si", "Si", "Si", "Ge", "Ge", "Ge", "Ge", "Ge", "Si", "Si", "Si", "Si", "Si", "Ge", "Ge", "Ge", "Ge", "Ge", "Si", "Si", "Si", "Si", "Si", "Ge", "Ge", "Ge", "Ge", "Ge", "Si", "Si", "Si", "Si", "Si", "Ge", "Ge", "Ge", "Rh", "Ge", "Ge", "Rh", "Rh", "La", "Si", "Si", "Rh", "Si", "Si", "Rh", "Rh", "Si", "La", "Rh", "La", "La", "Rh", "Rh", "Ge", "Ge", "Ge", "Rh", "Rh", "Rh", "Rh", "Rh", "Rh", "Rh", "Rh", "Rh", "La", "La", "La", "Rh", "Rh", "Rh", "La", "La", "La", "Rh", "Rh", "Rh", "Rh", "Rh", "Rh", "Rh", "Rh", "Rh", "Rh", "Rh", "Rh"], "cartesian_positions_angstrom": [[-4.697, 10.955, -18.413], [-1.36, 7.615, -17.68], [0.578, 2.062, -17.594], [-1.508, 3.868, -15.143], [-6.335, 8.78, -14.562], [-9.279, 7.709, -13.672], [-8.104, 10.999, -13.662], [-1.488, 1.681, -14.407], [-0.554, 6.713, -14.262], [-3.668, 6.02, -13.654], [-6.789, 5.499, -13.203], [-10.943, 9.069, -14.556], [0.76, 3.53, -14.782], [-2.154, 4.241, -12.562], [1.689, 3.921, -12.759], [-4.469, 7.248, -11.866], [-8.418, 7.628, -11.415], [-6.497, 10.124, -11.507], [-9.274, 9.886, -11.399], [-2.004, 1.966, -11.486], [-2.207, 6.216, -11.204], [-4.866, 5.112, -10.904], [-4.033, 9.186, -10.469], [-3.982, 3.012, -11.033], [-6.259, 7.59, -10.36], [0.398, 0.62, -11.681], [0.092, 3.429, -10.143], [-3.813, 6.887, -9.42], [-6.523, 9.804, -9.121], [-6.161, 5.661, -8.987], [-8.964, 9.806, -9.072], [-2.593, 2.051, -9.061], [-1.296, 5.997, -8.966], [-6.005, 7.851, -7.644], [-9.781, 7.857, -7.772], [2.012, 3.928, -7.692], [-1.938, 3.973, -7.655], [-5.812, 3.892, -7.445], [0.053, 0.047, -6.29], [-3.975, 7.831, -6.246], [-7.929, 7.808, -6.234], [0.044, 3.874, -6.266], [-3.833, 3.953, -6.175], [0.0, 1.96, -4.852], [-7.841, 5.881, -4.852], [-7.841, 9.802, -4.852], [0.0, 5.881, -4.852], [-3.921, 5.881, -4.852], [-5.881, 9.802, -3.465], [-1.96, 5.881, -3.465], [-5.881, 5.881, -3.465], [1.96, 1.96, -3.465], [-1.96, 1.96, -3.465], [-9.802, 7.841, -2.079], [-5.881, 3.921, -2.079], [-5.881, 7.841, -2.079], [1.96, 3.921, -2.079], [-1.96, 3.921, -2.079], [-3.921, 7.841, -0.693], [0.0, 3.921, -0.693], [-3.921, 3.921, -0.693], [-7.841, 7.841, -0.693], [0.0, 0.0, -0.693], [-7.841, 5.881, 0.693], [0.0, 5.881, 0.693], [-3.921, 5.881, 0.693], [-7.841, 9.802, 0.693], [0.0, 1.96, 0.693], [-1.96, 5.881, 2.079], [1.96, 1.96, 2.079], [-1.96, 1.96, 2.079], [-5.881, 5.881, 2.079], [-5.881, 9.802, 2.079], [-5.881, 3.921, 3.465], [1.96, 3.921, 3.465], [-1.96, 3.921, 3.465], [-5.881, 7.841, 3.465], [-9.802, 7.841, 3.465], [0.0, 3.921, 4.852], [-7.841, 7.841, 4.852], [0.0, 0.0, 4.852], [-3.921, 3.921, 4.852], [-3.921, 7.841, 4.852], [0.001, 5.882, 6.358], [-7.938, 9.821, 6.247], [-0.036, 1.987, 6.201], [-3.822, 5.853, 6.207], [-7.891, 5.866, 6.201], [-5.842, 5.802, 7.463], [-5.958, 9.825, 7.593], [-9.912, 9.775, 7.658], [-1.83, 2.609, 7.673], [-1.984, 5.197, 7.682], [-6.028, 7.799, 8.759], [-9.963, 7.786, 9.085], [-0.518, 4.126, 9.595], [-7.854, 5.916, 9.012], [1.91, 3.738, 9.292], [-5.712, 4.169, 9.198], [-0.736, 1.78, 9.791], [-2.264, 5.83, 10.034], [-3.231, 2.799, 10.706], [-4.05, 7.856, 10.261], [-7.986, 8.663, 10.501], [-7.919, 11.034, 10.745], [-4.433, 5.537, 10.908], [-10.474, 8.936, 11.287], [-6.228, 7.082, 11.129], [0.965, 3.342, 11.723], [-1.156, 4.534, 12.097], [-5.581, 9.989, 12.26], [-8.697, 9.051, 12.84], [-2.549, 7.409, 12.967], [-1.044, 1.454, 13.257], [0.131, 5.324, 13.83], [-4.781, 5.649, 13.189], [-3.248, 3.793, 13.864], [1.55, 2.739, 14.142], [-6.697, 7.206, 13.446], [-4.112, 8.03, 14.987], [-2.679, 2.877, 16.168], [-9.127, 9.321, 15.905], [-1.34, 7.416, 15.606], [-0.086, 2.223, 15.915], [-6.669, 8.999, 14.978], [-3.282, 5.518, 15.563], [1.823, 4.254, 15.962], [-8.556, 6.936, 14.904], [-7.269, 11.376, 16.654], [-0.797, 4.837, 17.014], [-6.056, 6.284, 16.323], [-2.401, 5.652, 20.069], [1.643, 2.664, 18.193], [-5.058, 9.358, 16.998], [0.28, 3.238, 20.275], [-4.346, 12.133, 18.757], [-3.076, 7.316, 18.219], [-0.111, 8.42, 17.9], [-1.357, 1.424, 18.282], [-5.264, 8.973, 19.341], [-3.591, 5.293, 22.462], [1.808, 3.85, 22.698], [-8.943, 6.604, 21.319], [-1.575, 7.088, 22.212], [-0.194, 1.832, 22.645], [-6.845, 8.654, 21.334], [-2.776, 2.534, 22.489], [-9.414, 9.129, 22.162], [-4.149, 7.897, 21.428]]}}], "notes_on_the_results": {"notes": ["in its cell the two crystals have mixed, so the interface isn't abrupt: the barrier there is that of the mixed layer found, and not of the contact's own crystal and face, and the interface energy includes the heat of that reaction, as far as this thin cell and short search let it go", "the search could add or remove atoms at the chemical potentials given, as if from a reservoir, and the interface energy includes what that gained; had the two crystals been their only source, with pure elements left over, the same cells would give −0.66 J/m², or less if those elements reacted in turn", "in cell 1 the thin contact has sheared, changed its structure or lost its order, as most atoms in its middle have left its crystal's sites, and the interface energy includes what that gained"]}, "run_times": ["structure search with the learned potential PET-MAD (149 atoms): 941 s on 16 vCPUs (AMD EPYC).", "r²SCAN relaxation in our DFT code (149 atoms): 900 s on 16 vCPUs (AMD EPYC).", "r²SCAN single point in our DFT code (149 atoms): 862 s on 16 vCPUs (AMD EPYC)."]}